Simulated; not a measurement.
{"series": "A free film of α-PbO₂-type (Pbcn) TiO2 with (001) faces, 6 layers of cations thick, in a 2×1 cell, at its crystal's own lattice, with n × (H2O taken up) on each face of the cell", "what_changes": "the number n", "about": "These values are gathered from the members' own records, and the series may have further members that aren't given here. A pair of members is compared in the methods that have both. The methods disagree on it if two put it in opposite orders, each by more than any stated margin, and it's otherwise too close to tell if one is within that margin. Signs are counted likewise. A percentage is null where the mean size is within the margin. Agreement between methods doesn't show that they're right.", "quantities": [{"quantity": "the mean surface energy of its two faces, against free H2O at 0 K, in J/m²", "methods_and_checks": ["Single points, in VASP unless another code is named, on r²SCAN+rVV10 structures that the learned potential PET-MAD searched, at 0 K with static nuclei. One-shot HSE06 is HSE06's energy and levels on r²SCAN+rVV10's orbitals, without self-consistency. r²SCAN+rVV10's adsorption energies of water, with no vibrations, against 10 heats measured on oxides' powders: 39% off on average (our mark is 25%), and 10 are too large in size; the changes between them are 59% off (mark 50%), and 26 of 33 go the right way. This missed our marks. r²SCAN+rVV10's adsorption energies of water and ammonia, with no vibrations, against 6 from thermal desorption off single faces of TiO2 and MgO: 24% off on average (our mark is 25%), and 5 are too large in size; the changes between them are 40% off (mark 50%), and 6 of 6 go the right way. This met our marks. r²SCAN+rVV10's surface energies with water, against 7 measured on powders: 62% off on average (our mark is 25%), and 0 are too large in size; the changes between them are 92% off (mark 50%), and 13 of 17 go the right way. This missed our marks. A search with twice the effort, from another seed, found a lower form, by over 0.02 J/m², in 3 of 34 films with an ending or moved ions that keep their phase. The largest gain was 0.09 J/m², or 8% of their mean surface energy. The records give the forms so found, but a film with no such start may have missed as much."], "members": [{"member": "n = 3", "r²SCAN+rVV10": 0.145, "r²SCAN": 0.057, "PBEsol": -0.044, "LDA": -0.215, "one-shot HSE06": 0.093}, {"member": "n = 5", "note": "Some of its molecules are on no cation, and its levels depend on how those are turned, so they aren't compared.", "r²SCAN+rVV10": -0.506, "r²SCAN": -0.498, "PBEsol": -0.606, "LDA": -1.019, "one-shot HSE06": -0.336}], "agreement": {"margin": 0.02, "all methods": {"on_each_member's_sign": {"agree": 1, "disagree": 1}, "on_each_pair's_order": {"agree": 1, "disagree": 0}}, "r²SCAN against r²SCAN+rVV10": {"on_each_member's_sign": {"agree": 2, "disagree": 0}, "on_each_pair's_order": {"agree": 1, "disagree": 0}, "mean_difference": -0.04, "mean_absolute_difference_as_percent_of_the_mean_size": 14.7, "mean_absolute_difference_in_changes_between_members_as_percent_of_their_mean_size": 14.7}, "PBEsol against r²SCAN+rVV10": {"on_each_member's_sign": {"agree": 1, "disagree": 1}, "on_each_pair's_order": {"agree": 1, "disagree": 0}, "mean_difference": -0.144, "mean_absolute_difference_as_percent_of_the_mean_size": 44.4, "mean_absolute_difference_in_changes_between_members_as_percent_of_their_mean_size": 13.7}, "LDA against r²SCAN+rVV10": {"on_each_member's_sign": {"agree": 1, "disagree": 1}, "on_each_pair's_order": {"agree": 1, "disagree": 0}, "mean_difference": -0.436, "mean_absolute_difference_as_percent_of_the_mean_size": 134.1, "mean_absolute_difference_in_changes_between_members_as_percent_of_their_mean_size": 23.5}, "one-shot HSE06 against r²SCAN+rVV10": {"on_each_member's_sign": {"agree": 2, "disagree": 0}, "on_each_pair's_order": {"agree": 1, "disagree": 0}, "mean_difference": 0.059, "mean_absolute_difference_as_percent_of_the_mean_size": 34.1, "mean_absolute_difference_in_changes_between_members_as_percent_of_their_mean_size": 34.1}}}, {"quantity": "the film's energy over the compound's usual crystal, against free H2O at 0 K, in meV per cation", "methods_and_checks": ["Single points, in VASP unless another code is named, on r²SCAN+rVV10 structures that the learned potential PET-MAD searched, at 0 K with static nuclei. One-shot HSE06 is HSE06's energy and levels on r²SCAN+rVV10's orbitals, without self-consistency. r²SCAN+rVV10's adsorption energies of water, with no vibrations, against 10 heats measured on oxides' powders: 39% off on average (our mark is 25%), and 10 are too large in size; the changes between them are 59% off (mark 50%), and 26 of 33 go the right way. This missed our marks. r²SCAN+rVV10's adsorption energies of water and ammonia, with no vibrations, against 6 from thermal desorption off single faces of TiO2 and MgO: 24% off on average (our mark is 25%), and 5 are too large in size; the changes between them are 40% off (mark 50%), and 6 of 6 go the right way. This met our marks. r²SCAN+rVV10's surface energies with water, against 7 measured on powders: 62% off on average (our mark is 25%), and 0 are too large in size; the changes between them are 92% off (mark 50%), and 13 of 17 go the right way. This missed our marks. A search with twice the effort, from another seed, found a lower form, by over 0.02 J/m², in 3 of 34 films with an ending or moved ions that keep their phase. The largest gain was 0.09 J/m², or 8% of their mean surface energy. The records give the forms so found, but a film with no such start may have missed as much."], "members": [{"member": "n = 3", "r²SCAN+rVV10": 10.9, "r²SCAN": -4.6, "PBEsol": -34.4, "LDA": -83.9, "one-shot HSE06": 15.4}, {"member": "n = 5", "note": "Some of its molecules are on no cation, and its levels depend on how those are turned, so they aren't compared.", "r²SCAN+rVV10": -157.9, "r²SCAN": -148.5, "PBEsol": -180.0, "LDA": -292.6, "one-shot HSE06": -95.9}], "agreement": {"margin": 3.0, "all methods": {"on_each_member's_sign": {"agree": 1, "disagree": 1}, "on_each_pair's_order": {"agree": 1, "disagree": 0}}, "r²SCAN against r²SCAN+rVV10": {"on_each_member's_sign": {"agree": 1, "disagree": 1}, "on_each_pair's_order": {"agree": 1, "disagree": 0}, "mean_difference": -3.05, "mean_absolute_difference_as_percent_of_the_mean_size": 14.8, "mean_absolute_difference_in_changes_between_members_as_percent_of_their_mean_size": 14.8}, "PBEsol against r²SCAN+rVV10": {"on_each_member's_sign": {"agree": 1, "disagree": 1}, "on_each_pair's_order": {"agree": 1, "disagree": 0}, "mean_difference": -33.7, "mean_absolute_difference_as_percent_of_the_mean_size": 39.9, "mean_absolute_difference_in_changes_between_members_as_percent_of_their_mean_size": 13.7}, "LDA against r²SCAN+rVV10": {"on_each_member's_sign": {"agree": 1, "disagree": 1}, "on_each_pair's_order": {"agree": 1, "disagree": 0}, "mean_difference": -115.0, "mean_absolute_difference_as_percent_of_the_mean_size": 136.0, "mean_absolute_difference_in_changes_between_members_as_percent_of_their_mean_size": 23.6}, "one-shot HSE06 against r²SCAN+rVV10": {"on_each_member's_sign": {"agree": 2, "disagree": 0}, "on_each_pair's_order": {"agree": 1, "disagree": 0}, "mean_difference": 33.2, "mean_absolute_difference_as_percent_of_the_mean_size": 39.4, "mean_absolute_difference_in_changes_between_members_as_percent_of_their_mean_size": 34.1}}}, {"quantity": "the energy of the change from the bare film, against free H2O at 0 K, in eV for each (H2O taken up)", "methods_and_checks": ["Single points, in VASP unless another code is named, on r²SCAN+rVV10 structures that the learned potential PET-MAD searched, at 0 K with static nuclei. One-shot HSE06 is HSE06's energy and levels on r²SCAN+rVV10's orbitals, without self-consistency. r²SCAN+rVV10's adsorption energies of water, with no vibrations, against 10 heats measured on oxides' powders: 39% off on average (our mark is 25%), and 10 are too large in size; the changes between them are 59% off (mark 50%), and 26 of 33 go the right way. This missed our marks. r²SCAN+rVV10's adsorption energies of water and ammonia, with no vibrations, against 6 from thermal desorption off single faces of TiO2 and MgO: 24% off on average (our mark is 25%), and 5 are too large in size; the changes between them are 40% off (mark 50%), and 6 of 6 go the right way. This met our marks. r²SCAN+rVV10's surface energies with water, against 7 measured on powders: 62% off on average (our mark is 25%), and 0 are too large in size; the changes between them are 92% off (mark 50%), and 13 of 17 go the right way. This missed our marks. A search with twice the effort, from another seed, found a lower form, by over 0.02 J/m², in 3 of 34 films with an ending or moved ions that keep their phase. The largest gain was 0.09 J/m², or 8% of their mean surface energy. The records give the forms so found, but a film with no such start may have missed as much."], "members": [{"member": "n = 3", "r²SCAN+rVV10": -1.451, "r²SCAN": -1.295, "PBEsol": -1.286, "LDA": -1.719, "one-shot HSE06": -1.106}, {"member": "n = 5", "note": "Some of its molecules are on no cation, and its levels depend on how those are turned, so they aren't compared.", "r²SCAN+rVV10": -1.276, "r²SCAN": -1.122, "PBEsol": -1.121, "LDA": -1.532, "one-shot HSE06": -0.931}], "agreement": {"margin": 0.03, "all methods": {"on_each_member's_sign": {"agree": 2, "disagree": 0}, "on_each_pair's_order": {"agree": 1, "disagree": 0}}, "r²SCAN against r²SCAN+rVV10": {"on_each_member's_sign": {"agree": 2, "disagree": 0}, "on_each_pair's_order": {"agree": 1, "disagree": 0}, "mean_difference": 0.155, "mean_absolute_difference_as_percent_of_the_mean_size": 11.4, "mean_absolute_difference_in_changes_between_members_as_percent_of_their_mean_size": 1.1}, "PBEsol against r²SCAN+rVV10": {"on_each_member's_sign": {"agree": 2, "disagree": 0}, "on_each_pair's_order": {"agree": 1, "disagree": 0}, "mean_difference": 0.16, "mean_absolute_difference_as_percent_of_the_mean_size": 11.7, "mean_absolute_difference_in_changes_between_members_as_percent_of_their_mean_size": 5.7}, "LDA against r²SCAN+rVV10": {"on_each_member's_sign": {"agree": 2, "disagree": 0}, "on_each_pair's_order": {"agree": 1, "disagree": 0}, "mean_difference": -0.262, "mean_absolute_difference_as_percent_of_the_mean_size": 19.2, "mean_absolute_difference_in_changes_between_members_as_percent_of_their_mean_size": 6.9}, "one-shot HSE06 against r²SCAN+rVV10": {"on_each_member's_sign": {"agree": 2, "disagree": 0}, "on_each_pair's_order": {"agree": 1, "disagree": 0}, "mean_difference": 0.345, "mean_absolute_difference_as_percent_of_the_mean_size": 25.3, "mean_absolute_difference_in_changes_between_members_as_percent_of_their_mean_size": 0.0}}}, {"quantity": "the mean surface stress, in N/m", "methods_and_checks": ["Single points, in VASP unless another code is named, on r²SCAN+rVV10 structures that the learned potential PET-MAD searched, at 0 K with static nuclei. One-shot HSE06 is HSE06's energy and levels on r²SCAN+rVV10's orbitals, without self-consistency. It hasn't been checked against measurements. A search with twice the effort, from another seed, found a lower form, by over 0.02 J/m², in 3 of 34 films with an ending or moved ions that keep their phase. The largest gain was 0.09 J/m², or 8% of their mean surface energy. The records give the forms so found, but a film with no such start may have missed as much."], "members": [{"member": "n = 3", "r²SCAN+rVV10": -0.12}, {"member": "n = 5", "note": "Some of its molecules are on no cation, and its levels depend on how those are turned, so they aren't compared.", "r²SCAN+rVV10": -0.36}]}]}